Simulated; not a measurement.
{"formula": "Sc3Zn2In4", "space_group": "C2/m", "property": "optical response and colour of a metal", "method": {"name": "r²SCAN", "program": "dft", "known_error": "In our tests on 21 metals, its reflectance near 633 nm missed the measured one by 4 percentage points in the median, but by 19 to 28 in copper, TiN and AuAl₂, and in an earlier test by 38 in VN."}, "notes": ["The spectrum is that of independent particles, without local fields or spin–orbit coupling. The free electrons' damping isn't calculated, but taken as 0.1 eV. The transitions between bands are smeared by 0.1 eV, and their lifetimes, which would smooth peaks and dips, are left out.", "A reflectance is a flat surface's at normal incidence, and the colour is that of its mirror reflection in daylight. They and ε are means over polarisations. The film is free-standing and has that mean ε, and the sunlight is AM1.5G. The sphere is far smaller than the wavelength, and a value for a range is a mean over photon energy. The dip is the lowest clear local minimum from 390 to 750 nm, and its place is only rough.", "The lowest plasmon is taken as the first energy at which ε₁ rises through zero with an ε₂ under 2, or under 5 if that zero is sharp. The strongest peak of energy loss can lie far higher. Over 8 eV ε₁ often grazes zero, so the plasmon can be many eV wide, and another zero could have counted. Its energy hasn't been tested against measurement."], "values": {"unscreened_plasma_energy_of_free_electrons_eV": 4.12, "least_unscreened_plasma_energy_over_polarisations_eV": 3.84, "polarisation_of_plasmon_and_onset": "in the direction in which the crystal conducts best", "lowest_plasmon_eV": 12.91, "interband_onset_eV": null, "reflectance_percent": {"450 nm": 48, "550 nm": 50, "633 nm": 52, "650 nm": 52}, "permittivity_at_633_nm": {"ε1": 2.6, "ε2": 21}, "dip_in_reflectance": {"wavelength_nm": 470, "reflectance_percent": 47}, "interband_ε2": {"0.5 eV": 38, "0.75 eV": 30, "1 eV": 24, "1.25 eV": 21, "1.5 eV": 24, "2 eV": 20, "3 eV": 19, "5 eV": 7.4}, "colour_CIELAB": {"L*": 76, "a*": 2, "b*": 2, "C*": 2}, "sunlight_absorbed_by_an_opaque_piece_percent": 45, "daylight_through_a_10_nm_film_percent": 24, "width_of_hyperbolic_range_eV": 0.0, "absorption_of_a_small_sphere_in_water_um2_per_um3": {"400 to 700 nm": 13, "700 to 1350 nm": 5.5}, "mean_interband_ε2_from_800_to_2500_nm": 27}, "structure": {"cell": {"a": 10.459, "b": 4.651, "c": 8.717, "beta": 118.26}, "sites": [["Sc", "2a", 0, 0, 0], ["Sc", "4i", 0.3349, 0, 0.3358], ["Zn", "4i", 0.3904, 0, 0.7177], ["In", "4i", 0.062, 0, 0.3866], ["In", "4i", 0.286, 0, 0.9383]], "relaxed_in": "r²SCAN", "starting_structure": "a calculated one from the Alexandria database"}, "ground_state": {"method": "r²SCAN", "program": "dft", "energy_above_hull_meV_per_atom": 52, "magnetic_order": "none"}, "notes_on_the_results": {"notes": ["The free electrons' plasma energy is 4.12 eV (4.5 perpendicular to the bc plane, 4.0 along b and 3.8 along c). The plasmon is given for light polarised in the direction in which the crystal conducts best. That polarisation's ε₁ first rises through zero at 1.89 eV, but with an ε₂ of 15 that is too damped to count as a plasmon. The lowest zero that is sharp, or has little loss, is the plasmon at 12.91 eV.", "For light polarised in the direction in which the crystal conducts best, the ε₂ of the transitions between bands is already over 1 at 0.3 eV, the lowest energy that is looked at, so no onset is given. A clear window, in which it stays under 1 just above the plasmon, is looked for only where the plasmon lies under 5 eV.", "At 633 nm, by axis, ε is −0.18 + 12i at 54° from a, 3.9 + 24i at 25° from c and 4.1 + 25i along b. Depending on the polarisation, the reflectance runs from 46 to 55%, a contrast of 9 points.", "The absorption of a small sphere of it in water has no strong, clear peak between 0.5 and 5 eV, but rises to 53 μm² per μm³ by 5 eV. The sphere's plasmon needs ε₁ near −3.5 and a small ε₂.", "From 0.82 eV to 1.97 eV, ε₁ is negative for one polarisation and positive for another, and that is the widest of several such stretches. But to count as hyperbolic it has to be larger in size than ε₂ in both, and no such range is 0.05 eV wide. Within that stretch it comes nearest at 1.23 eV, where ε is −9.8 + 21i at 50° from a and 11 + 23i at 22° from c."]}, "run_times": {"this_property": ["r²SCAN single point with independent-particle optics (9 atoms, 375 k-points, 125 bands, k·p interpolation between the k-points): 43 s on 16 vCPUs (AMD EPYC)."]}}